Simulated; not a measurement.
{"film": "hydrogenated amorphous silicon, with 10% H", "guest": "Tl", "method": "Plane-wave PAW DFT in our DFT code, at Γ, in fixed periodic cells with one added atom of the guest. Many starts were proposed by a learned potential, and r²SCAN found every structure here, with a cutoff of 330 eV, coarse grids and a held total spin. Energies are single points at those structures, with a free spin and the program's search for lower electronic states, in r²SCAN, r²SCAN+rVV10 and PBEsol at 570 eV, and in HSE06 and DD-PBE0 at 510 eV. (The cutoffs are smooth, and the program's warnings quote their upper ends, 10% higher.) Another method may prefer another site, spin or path than r²SCAN's. DD-PBE0 is PBE0 with 1/ε∞ of exact exchange, here 0.09. A full shell with a wide gap was tested for a magnetic state only in r²SCAN. There is no spin–orbit coupling, and no thermal or zero-point term. A cell's highest filled and lowest empty Kohn–Sham levels are given where they lie at the guest, shifted for its images, which can put them outside the gap.", "cells": "The film is modelled by 6 periodic cells, with no surface, which were chosen from 20 for a low energy, a wide gap and few dangling bonds. First learned NEP potentials quenched them from the melt at a median rate of about 20 K/ps and a chosen density, with springs against gas molecules, and the learned PET-MAD-S 1.6 annealed those. r²SCAN, in an earlier build of our DFT code, then aged each by keeping whichever of over 100 local disturbances lowered it, and r²SCAN+rVV10 relaxed it to zero stress. This record uses 3 of them.", "check_against_measurements": "We found no measured energy of solution or charge level to check these against. Ten ions' bonds in silica, two silicate glasses and As₂Se₃ were a mean of 3.7% from those in X-ray absorption, and mostly too long, which missed our mark of 3%. The measured ions have compensating charges nearby, which these lack, and six are in a glass of another composition.", "known_errors": "Cells scatter by a median 0.14 eV, and in 10 trials another seed's first search moved the stablest energy by a mean of 0.15 eV (each about 6% of a typical one), and at worst by 0.65 eV. In cells four times as large, 9 energies at charge +1 moved by a mean of 0.02 eV (about 1%), 16 at +2 by 0.10 eV (2%), and 10 at higher charges by 0.25 eV (5%), and at worst by 0.53 eV. About a tenth of charged sites have a potential that is centred away from the guest, and can be further off. VASP's r²SCAN, at the same structures, differed from 21 energies of solution by a mean of 0.04 eV (1.5%). A search twice as hard found a site over 0.1 eV lower for 16 of 81 charges, and ended that much higher for 3. Real films have rarer and deeper sites, and other defects, than a few small cells do, and their density may differ.", "film_alone": {"atoms_in_a_cell": {"H": 12, "Si": 108}, "density_g_per_cm3": 2.16, "r²SCAN_permittivity_at_Γ_as_a_median_of_three_cells": {"static": 11.52, "optical": 11.04}, "gap_at_Γ_eV": {"r²SCAN": 1.27, "r²SCAN+rVV10": 1.26, "PBEsol": 1.04, "HSE06": 1.65, "DD-PBE0": 1.51}}, "definitions": "An energy of solution is that of moving one atom from its own crystal (hcp Tl, relaxed in each semilocal method on a dense mesh), or from the vacuum, to the lowest site found in a cell. Any electrons go to or from the middle of that method's gap. A real contact sets another Fermi level, and each eV higher adds the charge × 1 eV, so a negative energy needn't mean that the metal dissolves. A charge is the whole cell's, and needn't be the guest's oxidation state. Its images are corrected by Kumagai and Oba's scheme. Charges from 0 to +3 were tried. A learned potential relaxed over 100 starts in a cell, in its voids and its bonds, and at each charge r²SCAN relaxed the lowest few and some others. The guest replaces no atom, so a slow reaction with the film could end lower. A charge has values only if r²SCAN leaves no loose electron, hole or spin in the film in at least half of the cells, though the film's own bonds may take up or give a pair of electrons. A level under 0 or over the gap lies in a band. Two of the film's atoms count as bonded up to 0.33 Å over their covalent radii's sum, unless both are Si, Ge, B or P and they share two or more N, O or C neighbours. A bond is listed as broken or made only if their distance also changes by over 0.5 Å, and a metal's contacts with metals, Si or Ge aren't listed.", "stablest_charge_at_mid-gap": {"r²SCAN": "+1", "r²SCAN+rVV10": "+1", "PBEsol": "+1", "HSE06": "+1", "DD-PBE0": "+1"}, "its_mean_energy_of_solution_eV": {"from_its_crystal": {"r²SCAN": 0.16, "r²SCAN+rVV10": 0.02, "PBEsol": 0.11}, "from_the_free_atom": {"r²SCAN": -1.92, "r²SCAN+rVV10": -2.33, "PBEsol": -2.27, "HSE06": -1.74, "DD-PBE0": -1.74}}, "references'_moments_μB": {"the_free_atom": 1.0}, "methods_agree_on": {"the_sign_from_its_crystal": true, "the_sign_from_the_free_atom": true}, "by_charge": {"+1": {"mean_from_its_crystal_eV": {"r²SCAN": 0.16, "r²SCAN+rVV10": 0.02, "PBEsol": 0.11}, "mean_from_the_free_atom_eV": {"r²SCAN": -1.92, "r²SCAN+rVV10": -2.33, "PBEsol": -2.27, "HSE06": -1.74, "DD-PBE0": -1.74}, "r²SCAN_lowest_sites": {"cell 1": {"from_its_crystal_eV": 0.16, "charge_correction_in_that_eV": 0.16, "film's_bonds_changed": {"broken": {"Si–H": 1, "Si–Si": 1}, "made": {"Si–H": 1, "Si–Si": 1}}, "neighbours_Å": "Si 3.06", "cell's_moment_μB": 0, "atoms_within_3.6_Å_of_the_guest_xyz": "H -0.91 1.58 -1.84; H -1.45 -0.45 2.21; H -2.04 -1.77 -1.26; H 0.11 -1.75 -2.47; Si 2.17 1.05 1.89; H 1.31 1.04 -2.85; Si 2.74 -2.05 -0.47; Si 1.58 -1.93 -2.56"}, "cell 2": {"from_its_crystal_eV": 0.37, "charge_correction_in_that_eV": 0.14, "film's_bonds_changed": "none", "neighbours_Å": "Si 2.96, Si 3.02", "cell's_moment_μB": 0, "atoms_within_3.6_Å_of_the_guest_xyz": "Si -1.28 -0.30 2.66; Si 1.25 1.28 -2.43; Si 1.71 2.36 1.35; Si 1.07 -1.21 -2.78; Si 1.57 -2.67 -0.93; Si -1.55 -2.41 1.62; Si -2.30 1.62 1.70; Si -0.60 3.20 1.22; Si -0.87 2.25 -2.56; Si 3.36 0.48 1.04; Si -2.47 0.62 -2.54"}, "cell 3": {"from_its_crystal_eV": -0.06, "charge_correction_in_that_eV": 0.14, "film's_bonds_changed": {"broken": {"Si–H": 1, "Si–Si": 5}, "made": {"Si–H": 1, "Si–Si": 5}}, "neighbours_Å": "none (the nearest is H at 2.54)", "cell's_moment_μB": 0, "atoms_within_3.6_Å_of_the_guest_xyz": "H -1.62 -0.55 -1.88; Si 1.82 -1.65 2.12; Si 2.90 -0.22 -1.47; Si -1.35 -3.13 -0.11; Si -1.88 -2.02 -2.06; Si 1.41 2.99 1.05; Si 2.92 1.85 -0.40; Si 0.56 -3.26 1.09"}}}}, "charges_with_no_value": {"0": "In r²SCAN an electron lies in the film, away from the guest, in most or all of the cells.", "+2": "In r²SCAN a hole lies in the film, or in a new bond between its anions, in most or all of the cells.", "+3": "In r²SCAN a hole lies in the film, or in a new bond between its anions, in most or all of the cells."}, "doubts": ["Some of these results are doubtful; see the notes after them."], "notes_on_the_results": {"doubts": ["At charge +1 in cell 3, the film ends 1.57 eV lower in r²SCAN once the guest is taken out again, and that gain isn't counted.", "At charge +1, the cells' sites rank quite differently in PBEsol than in r²SCAN, so the mean there is probably too high, and its levels unsure."]}, "run_times": ["the guest's starting places, by geometry alone, 3 runs: 12 to 13 s each on 4 vCPUs (AMD EPYC 9755).", "relaxations with a learned potential, and not DFT, 24 runs (121 atoms): 3 to 14 s each on one shared H100.", "relaxations at each charge, in r²SCAN at the searches' cutoff, in our DFT code, 3 runs (121 atoms): 65 to 104 s each on one H100.", "single points in r²SCAN, then r²SCAN+rVV10, then PBEsol, with the search for lower states, in our DFT code, 6 runs (120 to 121 atoms): 88 to 289 s each on 8 vCPUs (AMD EPYC, AMD EPYC 9755).", "single points in HSE06, then DD-PBE0, with the search for lower states, in our DFT code, 3 runs (120 atoms): 24 to 35 s each on one H200.", "relaxations of the film with the guest taken out, in r²SCAN at the searches' cutoff, in our DFT code, 4 runs (120 atoms): 531 to 682 s each on 4 vCPUs (AMD EPYC 9755).", "single points in r²SCAN, with the search for lower states, in our DFT code, 3 runs (120 atoms): 70 to 81 s each on 8 vCPUs (AMD EPYC 9755).", "single points in HSE06, then DD-PBE0, with the search for lower states, in our DFT code, 3 runs (121 atoms): 26 to 38 s each on one H100.", "relaxations at each charge, in r²SCAN at the searches' cutoff, in our DFT code: 1 s on 4 vCPUs (AMD EPYC 9755).", "the free atom in r²SCAN, in our DFT code (1 atoms): 1,729 s on 8 vCPUs (Intel Xeon).", "the free atom in r²SCAN+rVV10, in our DFT code (1 atoms): 663 s on 8 vCPUs (AMD EPYC).", "the free atom in PBEsol, in our DFT code (1 atoms): 1,357 s on 8 vCPUs (Intel Xeon).", "the free atom in HSE06, in our DFT code (1 atoms): 475 s on 8 vCPUs (Intel Xeon).", "the free atom in DD-PBE0, in our DFT code (1 atoms): 467 s on 8 vCPUs (AMD EPYC 9755).", "the guest's own crystal, relaxed in r²SCAN, in our DFT code (2 atoms): 27 s on 8 vCPUs (AMD EPYC).", "the guest's own crystal, relaxed in r²SCAN+rVV10, in our DFT code (2 atoms): 35 s on 8 vCPUs (Intel Xeon).", "the guest's own crystal, relaxed in PBEsol, in our DFT code (2 atoms): 21 s on 8 vCPUs (Intel Xeon)."]}